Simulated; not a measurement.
{"formula": "Zr4Mn", "space_group": "I4/m", "property": "magnetic ground state among collinear orders", "method": {"name": "r²SCAN", "program": "dft", "known_error": "On metals of V to Ni other than oxides and halides in our tests, it told rightly whether a magnet has a net moment or is an antiferromagnet in 82 of 96, made strong magnets' net moments 14% too large on average, and gave moments to 13 of 22 that have no magnetic order. Its competing phases and elements may have used any of our builds. Put on one zero, their energies agreed within 0.13 meV per atom in nine of ten, but about one magnetic run in fifty ended in another state."}, "notes": ["The moments are spins alone, and a site's is that within a sphere whose radius is about 0.4 of its atom's shortest bond.", "Plain r²SCAN's moments in the antiferromagnetic metals that we tested were about right where the measured ones are large, but 1 to 2 μB too high where those are about 2 μB or less. Plain r²SCAN also gives moments, small or large, to many metals that have no magnetic order."], "caution": "Some of these results are doubtful; see the notes after them.", "structure": {"cell": {"a": 7.751, "c": 3.516}, "sites": [["Zr", "8h", 0.2207, 0.4134, 0], ["Mn", "2a", 0, 0, 0]], "relaxed_in": "r²SCAN", "starting_structure": "a calculated one from the Alexandria database"}, "values": {"magnetic_order": "antiferromagnetic", "kind_of_order_is_decided_in_this_method": true, "net_moment_μB_per_formula_unit": 0.0, "site_moments_μB": {"Zr": [0.2, -0.2], "Mn": [3.21, -3.21]}, "list_of_orders": [{"order": "the ground state's order (spins opposed in none of the Mn–Mn pairs at 3.52 Å and all at 5.76 Å)", "energy_meV_per_magnetic_atom": -53}, {"order": "spins opposed in none of the Mn–Mn pairs at 3.52 Å and half at 5.76 Å", "energy_meV_per_magnetic_atom": -17.1}, {"order": "parallel spins", "energy_meV_per_magnetic_atom": 0}, {"order": "spins opposed in half of the Mn–Mn pairs at 3.52 Å and 3/4 at 5.76 Å", "energy_meV_per_magnetic_atom": 27}, {"order": "spins opposed in all of the Mn–Mn pairs at 3.52 Å and half at 5.76 Å", "energy_meV_per_magnetic_atom": 64}]}, "ground_state": {"method": "r²SCAN", "program": "dft", "energy_above_hull_meV_per_atom": 118}, "notes_on_the_results": {"notes": ["By their coarse meshes of k-points, the list's energies can be several meV off.", "Spins are parallel out to 3.52 Å, and opposed in all of the Mn–Mn pairs at 5.76 Å and in none at 7.03 Å. The spins form alternating (100) layers, 3.9 Å apart.", "This is the lowest state found from 20 collinear starts. The list's distances and energies, per Mn, are from rougher runs with fewer k-points, on one structure close to the final one. With the two compared states relaxed and with the full k-points, this state lies 32 meV per Mn below parallel spins."]}}